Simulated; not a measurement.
{"formula": "Cd4Be3Si3O12Te", "space_group": "P-43n", "property": "orbital make-up of the electronic states", "method": {"name": "r²SCAN, with Löwdin's projections of the states", "program": "our DFT code", "known_error": "In our tests on 61 crystals, our DFT code and VASP agreed within 0.05 eV on a centre and 1 point on a share nine times in ten, but another choice of orbitals often changes a share by 10 to 60% of itself, and typically moves a centre by 0.1 eV, or by 0.3 for an early metal's d and 0.7 for a metal's p."}, "notes": ["Our DFT code projects the states on free atoms' orbitals, made orthogonal by Löwdin's method, and our own script averages over energy, so counts and shares are approximate.", "A shell's centre is the mean energy of the middle 80% of its filled states, over all its element's atoms, and its marks are the means around their 10% and 90% points. Its count includes its share of the bonds, so a formally empty shell has one too.", "What a shell has below the lowest energy that is counted, as in the 2s bands of N, O and F, is left out, so its count can be short.", "In our tests against measurement (in arXiv:1505.05245 and arXiv:2007.11150), r²SCAN put the d states of Zn and Cd 1.6 to 3.2 eV too high.", "Energies are from the valence-band top, and states are counted down to −12 eV, or −17 for Cd 4d and Te 5s. A shell may have gaps between its marks, so its centre is a mean and needn't be a level. Weight in a distant band can pull a mark far out, and the centre too.", "The shares of the highest filled and the lowest empty state are means over any states that are degenerate with them. Those within 0.3 eV can differ, since a flatter band nearby can outweigh that state.", "These states are calculated without spin–orbit coupling, which would split Te 5p.", "The remaining notes are on the crystal's structure and ground state.", "The gap in r²SCAN is typically 20 to 30% too narrow, by our tests.", "With spin–orbit coupling a gap in r²SCAN is usually too narrow, so it needn't be nearer the real one than the gap without."], "caution": "Some of these results are doubtful; see the notes after them.", "structure": {"cell": {"a": 8.591}, "sites": [["Cd", "8e", 0.1857, 0.1857, 0.1857], ["Be", "6c", 0.25, 0.5, 0], ["Si", "6d", 0.25, 0, 0.5], ["O", "24i", 0.0626, 0.3538, 0.6464], ["Te", "2a", 0, 0, 0]], "relaxed_in": "r²SCAN", "starting_structure": "a calculated one from the Materials Project"}, "values": {"filled_shells": {"Cd 4d": {"electrons_per_atom": 9.9, "centre_eV": -6.38, "lower_mark_eV": -6.8, "upper_mark_eV": -4.8}, "Si 3p": {"electrons_per_atom": 0.9, "centre_eV": -4.0, "lower_mark_eV": -6.1, "upper_mark_eV": -1.9}, "O 2p": {"electrons_per_atom": 5.2, "centre_eV": -2.56, "lower_mark_eV": -5.9, "upper_mark_eV": -0.5}, "Te 5s": {"electrons_per_atom": 1.8, "centre_eV": -9.62, "lower_mark_eV": -9.8, "upper_mark_eV": -6.7}, "Te 5p": {"electrons_per_atom": 5.0, "centre_eV": -0.52, "lower_mark_eV": -3.3, "upper_mark_eV": 0.0}}, "shares_within_0.3_eV_of_the_valence_band_top_percent": {"Te 5p": 53, "O 2p": 36, "Cd 4d": 5, "the rest": 6}, "shares_within_0.3_eV_of_the_conduction_band_bottom_percent": {"O 2p": 8, "Te 5s": 7, "Te 5p": 1, "the rest": 84}, "shares_of_the_highest_filled_state_percent": {"Te 5p": 53, "O 2p": 37, "Cd 4d": 5, "the rest": 5}, "shares_of_the_lowest_empty_state_percent": {"Te 5s": 7, "O 2p": 6, "the rest": 87}}, "ground_state": {"method": "r²SCAN", "program": "our DFT code", "energy_above_hull_meV_per_atom": 0, "magnetic_order": "none"}, "notes_on_the_results": {"notes": ["The rest of the states lies in shells that aren't named, such as most elements' outer s, or in no orbital, as between the atoms. At the conduction-band bottom it is so large that the named shells are a poor description. Most metals' empty p shells aren't projected on, so their neighbours' counts and shares take in part of that weight.", "The remaining notes are on the crystal's structure and ground state.", "The ground state's band edges weren't searched for again with spin–orbit coupling, so its gap with that may be too wide."]}, "run_times": {"this_property": ["Our DFT code, r²SCAN single point with density of states (46 atoms, 3×3×3 k-mesh, 7×7×7 k-mesh for the density of states): 72 s on 16 vCPUs (AMD EPYC)."]}}